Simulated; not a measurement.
{"formula": "Sr6CaHf(BO3)6", "space_group": "R-3", "property": "elastic stiffness", "method": {"name": "r²SCAN, from the stresses under strains of about 1% with the atoms relaxed, at 0 K", "program": "dft", "known_error": "In our tests of r²SCAN on semiconductors and insulators without moments, the bulk modulus was typically 6% from the measured one (167 crystals), and the shear modulus 4%, mostly too high (57)."}, "notes": ["The constants are the independent ones, in Voigt's notation, with x along a and y in the plane of a and b.", "The first three moduli are a polycrystal's, as Hill's means of Reuss's and Voigt's bounds, and they give the sound speeds and the Debye temperature. The hydrostatic bulk modulus is a single crystal's, in the limit of zero pressure. The minimum conductivity is Cahill's estimate of what vibrations alone would carry in the same solid fully disordered, at high temperature, and isn't the crystal's.", "An elastically stable crystal can still have unstable vibrations.", "The values leave out spin–orbit coupling.", "The remaining notes are on the crystal's structure and ground state.", "The gap in r²SCAN is typically 20 to 30% too narrow, by our tests."], "structure": {"cell": {"a": 12.291, "c": 9.325}, "sites": [["Sr", "18f", 0.0362, 0.4666, 0.3128], ["Ca", "3a", 0, 0, 0], ["Hf", "3b", 0, 0, 0.5], ["B", "18f", 0.0597, 0.1961, 0.2376], ["O", "18f", 0.0068, 0.2641, 0.1906], ["O", "18f", 0.0345, 0.8669, 0.1538], ["O", "18f", 0.0437, 0.1587, 0.3825]], "relaxed_in": "r²SCAN", "starting_structure": "a calculated one from the Materials Cloud three-dimensional crystals database, as copied in the data set Massive Atomic Diversity"}, "values": {"bulk_modulus_GPa": 69.4, "shear_modulus_GPa": 42.9, "young_modulus_GPa": 107, "poisson_ratio": 0.24, "elastically_stable": true, "elastic_constants_GPa": {"C11": 114, "C12": 34.7, "C13": 44.8, "C33": 158, "C44": 46.5, "C14": -2.6, "C15": 9.0}, "density_g_per_cm3": 4.48, "hydrostatic_bulk_modulus_GPa": 68.3, "bulk_modulus_bounds_GPa": [68.3, 70.6], "shear_modulus_bounds_GPa": [41.8, 44.0], "universal_anisotropy_index": 0.3, "bulk_over_shear_modulus": 1.62, "young_moduli_along_x_y_z_GPa": [93.9, 93.9, 131], "linear_compressibilities_along_x_y_z_per_TPa": [5.8, 5.8, 3.03], "longitudinal_sound_speed_km_per_s": 5.32, "transverse_sound_speed_km_per_s": 3.1, "mean_sound_speed_km_per_s": 3.43, "debye_temperature_K": 438, "minimum_lattice_thermal_conductivity_W_per_m_K": 1.2}, "ground_state": {"method": "r²SCAN", "program": "dft", "energy_above_hull_meV_per_atom": 0, "magnetic_order": "none"}, "run_times": {"this_property": ["r²SCAN relaxation in a fixed cell for the elastic constants, 5 runs (32 atoms, 54 k-points): from 13 s (4 steps) to 38 s (6 steps) on 16 vCPUs (AMD EPYC), summing to 2.6 min."]}}